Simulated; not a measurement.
{"what": "The least recoil energy that knocks F off a surface, as in sputtering and in the ion step of plasma atomic layer etching", "surface": "bare MgO(100), then modified (O replaced by 2 F: 8 in the cell, or 5.7 per nm²)", "kick": "It's given to the F atom, along the outward normal.", "series": "Other records change the material, its ending, the modifier, its coverage, the kicked atoms or the angle.", "method": "Born–Oppenheimer molecular dynamics in plane-wave PAW DFT, with r²SCAN in VASP, a cutoff of 400 eV and no dipole correction. It has Γ alone, Gaussian smearing of 0.08 eV, whose free energy it follows, and the PAW files F, Mg and O.", "search": "The kicked atoms are given one common velocity, and the rest start still, at 0 K. Velocity Verlet moves them on VASP's forces, with no thermostat and a time step that keeps each move under about 0.1 Å. As bonds stretch, the electrons are solved again from spin-polarised starts, and a lower state is taken. A trial near the threshold then goes back to about where that state became the lower. The energy that it still gains is added to the outward motion of the kicked atoms and their ligands. A trial ends once the leading atom has turned back, or has come clear, with whatever it carries, by 2.5 Å more than the covalent radii's sum and at least 4 Å, or by 0.8 Å less once it's over the whole slab and pulled by under 0.2 eV/Å. One that does neither in 1.6 ps or 700 steps, or that nears the slab's next image, counts as not leaving. One that is clear counts as leaving if it has energy to spare. That is its kinetic energy along the normal, less the binding that remains and the numerical drift of the total energy, of which a hot molecule, or one with atoms that weren't kicked, is charged only its rise's share. The binding comes from the slab and the fragment calculated apart, each neutral and as it stands. Kicks are tried until one that takes it off and one that doesn't lie within 6%. That assumes that a stronger kick never does less, which can fail where the atom runs into others or can take them with it. Where that seemed likely, a weaker kick was tried too.", "limits": "This is one site and one direction, and counts only the first flight. What leaves is taken to be neutral, and the electrons stay in their lowest state that was found. Their total spin is free to change, which a real flight may be too quick for, and would then cost more. There are no vibrations, which would spread the threshold, and no spin–orbit coupling, which would lower it for a heavy open-shell atom. It isn't the ion energy at which sputtering begins, since an ion passes on only part of its energy, and that has to be turned outwards.", "check_against_measurements": "Three thresholds in r²SCAN were checked against electron-beam damage. A threshold's largest part is the energy to free an atom, which was checked by 24 elements' cohesive energies, without zero-point or spin–orbit terms. In r²SCAN those are a mean of 0.36 eV (6%) off, and the differences between elements 0.51 eV (25%), of which 94% have the right sign. The three thresholds meet the marks that were set beforehand, and those differences miss theirs, of 20%. Neither check has a surface of this sort, so it's unchecked.", "slab": "Mg₄₈F₁₆O₄₀, over 141 Å². The slab was cut from the bulk crystal, with 3 planes, of which the lowest is held. Its back is bare and relaxed. The modified layer is the lowest, in r²SCAN+rVV10 in our DFT code, of those that learned potentials proposed after 33,312 trial structures. A plasma leaves a layer that is less ordered, and often thicker. Its lattice is r²SCAN+rVV10's, from our DFT code. Its free atoms were relaxed in r²SCAN in VASP, to a largest force of 0.03 eV/Å.", "threshold_in_r²SCAN": {"eV": 9.9, "between_eV": [9.725, 10.26], "found": "where the spare energy vanishes, by interpolation", "the_F_leaves_just_above_it_as": "F", "ratio_to_the_frozen_removal_energy": 1.29}, "doubts": ["Some of these results are doubtful; see the notes after them."], "the_kicked_atoms": {"about": "In r²SCAN, before the kick. Bonds are judged by distance, up to 1.25 times the covalent radii's sum, but none is counted between a compound's cations, and only one for an H on a non-metal. Bader's charges scatter by about 0.1 e between like atoms.", "kicked_mass_Da": 19.0, "depth_of_the_F_under_the_highest_atom_Å": 0.0, "bonds_to_the_rest_Å": {"F–Mg": [1.94, 1.94, 2.23]}, "Bader_charges_e": {"the_kicked_F": -0.87, "mean_of_the_atoms_that_hold_it": {"Mg": 1.68}}, "the_slab's_gap_on_these_k_points_eV": 4.0}, "frozen_removal_energy": {"about": "The energy to take the kicked atoms far away with every atom frozen, theirs and the slab's, as single points on the r²SCAN structure. The slab and the free atoms are each neutral, and each the lowest that a few starting spins led to. The other methods start from r²SCAN's electronic states, and only rVV10 has long-range dispersion. Nothing relaxes, so it's more than a desorption energy.", "eV": {"r²SCAN": 7.66, "r²SCAN+rVV10": 7.71, "PBEsol": 7.76, "RPBE": 7.13, "HSE06": 7.39}, "the_methods": "agree that it costs energy", "spread_eV": 0.63, "spread_%_of_r²SCAN's": 8.3, "moments_in_r²SCAN_μB": {"free F": 1, "the slab that is left": 1.0}}, "trials_in_r²SCAN": [{"kick_eV": 9.725, "outcome": "F comes clear, but would fall back", "after_fs": 63, "steps_calculated": 51, "highest_rise_Å": 4.42, "kinetic_energy_along_the_normal_eV": 2.0, "binding_that_remains_eV": 2.15, "spare_eV": -0.22, "gained_by_changes_of_spin_state_eV": 0.02, "drift_of_the_total_energy_%_of_the_kick": 0.7}, {"kick_eV": 10.26, "outcome": "F leaves", "after_fs": 60, "steps_calculated": 51, "highest_rise_Å": 4.45, "kinetic_energy_along_the_normal_eV": 2.58, "binding_that_remains_eV": 2.07, "spare_eV": 0.43, "gained_by_changes_of_spin_state_eV": 0.03, "drift_of_the_total_energy_%_of_the_kick": 0.7}, {"kick_eV": 11.02, "outcome": "F leaves", "after_fs": 54, "steps_calculated": 50, "highest_rise_Å": 4.39, "kinetic_energy_along_the_normal_eV": 3.43, "binding_that_remains_eV": 2.03, "spare_eV": 1.36, "gained_by_changes_of_spin_state_eV": 0.03, "drift_of_the_total_energy_%_of_the_kick": 0.4}], "the_slowest_flight_that_left": {"about": "In r²SCAN, after the kick of 10.26 eV. The rise, the kinetic energy and the pull are along the normal, for the centre of mass of the kicked atoms with any ligands that hung on them, less any that have broken away. Their moment is that within the PAW spheres, which hold only part of it.", "columns": ["fs", "rise_Å", "kinetic_energy_eV", "the_cell's_potential_energy_eV", "pull_back_eV_per_Å", "moment_μB"], "rows": [[5.31, 0.54, 9.93, 0.33, 1.18, 0.0], [10.78, 1.08, 8.98, 1.19, 2.22, 0.0], [15.6, 1.52, 7.89, 2.09, 2.53, 0.0], [21.82, 2.05, 6.52, 3.15, 2.54, 0.0], [28.63, 2.58, 5.28, 4.15, 2.15, 0.0], [34.81, 3.01, 4.41, 4.97, 1.86, 0.0], [42.89, 3.53, 3.58, 5.82, 1.47, 0.0], [51.71, 4.03, 2.94, 6.39, 1.1, 0.0]], "hardest_pull_eV_per_Å": 2.65, "at_a_rise_of_Å": 1.61, "as_F_comes_clear": {"angle_from_the_normal_deg": 22, "kinetic_energy_of_its_sideways_motion_eV": 0.43, "kinetic_energy_of_the_slab_eV": 0.74, "largest_move_of_an_atom_of_the_slab_Å": 0.4}}, "least_energy_of_a_particle_that_could_give_the_kick": {"about": "By the kinematics of one elastic head-on collision, from the r²SCAN threshold. They hold only for one direct hit from behind the atom, as by an electron that has crossed a thin foil, and aren't thresholds for a plasma's ions.", "an_ion_eV": {"He": 17.2, "Ne": 9.91, "Ar": 11.3, "Kr": 16.4, "Xe": 22.4}, "an_electron_keV": 79.6}, "tests_of_the_method": {"The frozen removal energy in r²SCAN on a shifted 2×2 mesh": {"eV": 7.66, "difference_eV": 0.0, "difference_%": 0.1}}, "structure": {"about": "In Å, with atoms counted from 0.", "cell": [[11.866, 0.0, 0.0], [0.0, 11.866, 0.0], [0.0, 0.0, 20.4]], "symbols": ["Mg", "Mg", "Mg", "Mg", "Mg", "Mg", "Mg", "Mg", "Mg", "Mg", "Mg", "Mg", "Mg", "Mg", "Mg", "Mg", "O", "O", "O", "O", "O", "O", "O", "O", "O", "O", "O", "O", "O", "O", "O", "O", "Mg", "Mg", "Mg", "Mg", "O", "O", "O", "O", "Mg", "Mg", "Mg", "Mg", "O", "O", "F", "F", "F", "F", "Mg", "Mg", "Mg", "Mg", "O", "O", "O", "O", "Mg", "Mg", "Mg", "Mg", "O", "O", "F", "F", "F", "F", "Mg", "Mg", "Mg", "Mg", "O", "O", "O", "O", "Mg", "Mg", "Mg", "Mg", "O", "O", "F", "F", "F", "F", "Mg", "Mg", "Mg", "Mg", "O", "O", "O", "O", "Mg", "Mg", "Mg", "Mg", "O", "O", "F", "F", "F", "F"], "positions": [[11.847, 11.859, 2.04], [11.847, 2.96, 2.04], [11.847, 5.926, 2.04], [11.847, 8.892, 2.04], [2.948, 11.859, 2.04], [2.948, 2.96, 2.04], [2.948, 5.926, 2.04], [2.948, 8.892, 2.04], [5.915, 11.859, 2.04], [5.915, 2.96, 2.04], [5.915, 5.926, 2.04], [5.915, 8.892, 2.04], [8.881, 11.859, 2.04], [8.881, 2.96, 2.04], [8.881, 5.926, 2.04], [8.881, 8.892, 2.04], [1.464, 1.476, 2.0], [1.464, 4.442, 2.0], [1.464, 7.408, 2.0], [1.464, 10.375, 2.0], [4.431, 1.476, 2.0], [4.431, 4.442, 2.0], [4.431, 7.408, 2.0], [4.431, 10.375, 2.0], [7.397, 1.476, 2.0], [7.397, 4.442, 2.0], [7.397, 7.408, 2.0], [7.397, 10.375, 2.0], [10.364, 1.476, 2.0], [10.364, 4.442, 2.0], [10.364, 7.408, 2.0], [10.364, 10.375, 2.0], [1.474, 1.476, 4.107], [4.52, 1.476, 4.139], [7.312, 1.476, 4.145], [10.351, 1.476, 4.087], [11.858, 11.859, 4.135], [2.936, 11.858, 4.168], [5.914, 11.858, 4.063], [8.878, 11.858, 4.133], [11.765, 11.858, 6.215], [2.948, 11.859, 6.212], [1.448, 10.375, 8.271], [8.972, 11.858, 6.156], [10.375, 1.475, 6.201], [13.301, 10.376, 6.302], [7.697, 10.375, 6.227], [2.716, 8.892, 8.331], [4.185, 13.342, 6.17], [0.21, 11.859, 8.423], [1.474, 4.443, 4.107], [4.52, 4.442, 4.139], [7.312, 4.442, 4.145], [10.351, 4.442, 4.087], [11.858, 14.825, 4.134], [2.936, 14.825, 4.168], [5.914, 14.824, 4.063], [8.878, 14.825, 4.133], [11.765, 14.824, 6.215], [2.948, 14.825, 6.212], [1.448, 13.342, 8.271], [8.972, 14.824, 6.156], [10.375, 4.442, 6.201], [13.301, 13.342, 6.302], [7.697, 13.341, 6.227], [2.716, 11.859, 8.331], [4.185, 16.308, 6.17], [0.211, 14.825, 8.426], [1.474, 7.409, 4.107], [4.52, 7.408, 4.139], [7.312, 7.408, 4.145], [10.352, 7.409, 4.087], [11.858, 17.791, 4.135], [2.936, 17.791, 4.168], [5.914, 17.791, 4.063], [8.878, 17.791, 4.133], [11.765, 17.79, 6.215], [2.948, 17.791, 6.212], [1.448, 16.308, 8.271], [8.972, 17.79, 6.156], [10.375, 7.408, 6.202], [13.301, 16.308, 6.302], [7.697, 16.307, 6.227], [2.716, 14.825, 8.33], [4.185, 19.274, 6.17], [0.21, 17.791, 8.423], [1.474, 10.375, 4.107], [4.52, 10.375, 4.139], [7.312, 10.375, 4.145], [10.352, 10.375, 4.087], [11.858, 20.758, 4.135], [2.936, 20.758, 4.168], [5.914, 20.757, 4.063], [8.878, 20.758, 4.133], [11.765, 20.757, 6.215], [2.948, 20.758, 6.212], [1.447, 19.274, 8.271], [8.972, 20.757, 6.156], [10.375, 10.375, 6.201], [13.301, 19.275, 6.302], [7.697, 19.274, 6.227], [2.716, 17.791, 8.331], [4.185, 22.241, 6.17], [0.21, 20.758, 8.423]], "held_atoms": [0, 1, 2, 3, 4, 5, 6, 7, 8, 9, 10, 11, 12, 13, 14, 15, 16, 17, 18, 19, 20, 21, 22, 23, 24, 25, 26, 27, 28, 29, 30, 31], "kicked_atoms": [67], "direction_of_the_kick": [0, 0, 1], "moves_of_over_0.2_Å_by_the_end_of_the_trial_at_10.26_eV": {"Mg 58": [0.02, 0.0, -0.21], "Mg 60": [0.04, -0.14, 0.37], "O 63": [-0.09, 0.03, 0.22], "F 67": [0.84, 0.0, 4.45], "Mg 78": [0.04, 0.14, 0.37], "O 81": [-0.09, -0.03, 0.22], "F 83": [-0.3, 0.0, 0.15]}}, "notes_on_the_results": {"doubts": ["At 9.725 eV much binding remained where the trajectory stopped, 2.15 eV (22% of the kick). That usually means that the fragment still shares charge with the slab, which r²SCAN exaggerates. Any further loss to the slab is neglected.", "At 10.26 eV much binding remained where the trajectory stopped, 2.07 eV (20% of the kick). That usually means that the fragment still shares charge with the slab, which r²SCAN exaggerates. Any further loss to the slab is neglected."]}, "run_times": ["r²SCAN relaxation in VASP (104 atoms): 355 s on 32 vCPUs (AMD EPYC).", "single point in VASP (r²SCAN), 7 runs (103 to 104 atoms): 76 to 353 s each on 32 vCPUs (AMD EPYC, Intel Xeon).", "single points of a free atom or molecule in VASP, in several spin states (r²SCAN) (1 atoms): 45 s on 16 vCPUs (AMD EPYC).", "a leg of a r²SCAN trajectory in VASP, 3 runs (104 atoms): 2,445 to 3,192 s each on 32 vCPUs (AMD EPYC, Intel Xeon).", "single points in VASP (r²SCAN, r²SCAN+rVV10, PBEsol, RPBE), 2 runs (103 to 104 atoms): 115 to 231 s each on 32 vCPUs (AMD EPYC, Intel Xeon).", "single points of a free atom or molecule in VASP, in several spin states (r²SCAN, r²SCAN+rVV10, PBEsol, RPBE) (1 atoms): 59 s on 16 vCPUs (AMD EPYC).", "r²SCAN single point in VASP, with Bader's charges by critic2 (104 atoms): 78 s on 32 vCPUs (AMD EPYC).", "single points in VASP (r²SCAN, HSE06), 2 runs (103 to 104 atoms): 319 to 526 s each on 32 vCPUs (AMD EPYC, Intel Xeon).", "single points of a free atom or molecule in VASP, in several spin states (r²SCAN, HSE06) (1 atoms): 47 s on 16 vCPUs (AMD EPYC)."]}